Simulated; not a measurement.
{"formula": "C6H6BFO2", "space_group": "P2_1/c", "property": "band gap", "method": {"name": "HSE06, without phonons or spin–orbit coupling, but for the values that name the coupling", "program": "dft", "known_error": "In our tests on crystals of molecules or rare-gas atoms, HSE06's gap was 2 to 4.6 eV narrower than our G₀W₀'s and 3.8 narrower than one measured band gap, though 0.3 above one edge of absorption."}, "notes": ["HSE06's band edges were sought on its k-mesh, at points where the ground state's bands lie at or near their edges, and where its own levels pointed to a narrower gap. So a place that symmetry doesn't fix is usually taken from those bands, and is only rough.", "Coordinates of k are in the reciprocal axes of the conventional cell."], "values": {"band_gap_eV": 4.85, "gap_type": "indirect, but nearly direct", "valence_top_at": "near k = (0.49, 0.45, −0.02)", "conduction_bottom_at": "near k = (0, 0.43, 0)", "least_direct_gap_eV": 4.87, "least_direct_gap_at": "near k = (0.49, 0.45, −0.02)", "band_gap_with_spin_orbit_eV": 4.85}, "structure": {"cell": {"a": 5.496, "b": 5.002, "c": 21.31, "beta": 87.34}, "sites": [["C", "4e", 0.018, -0.0009, 0.3894], ["C", "4e", 0.0187, 0.1903, 0.3414], ["C", "4e", 0.1536, 0.6837, 0.2043], ["C", "4e", 0.1612, 0.2004, 0.6094], ["C", "4e", 0.3335, 0.4884, 0.2025], ["C", "4e", 0.3321, 0.1988, 0.6548], ["H", "4e", 0.1469, 0.6697, 0.7419], ["H", "4e", 0.1574, 0.1556, 0.8389], ["H", "4e", 0.1682, 0.1459, 0.0735], ["H", "4e", 0.295, 0.1072, 0.9429], ["H", "4e", 0.3912, 0.7239, -0.0005], ["H", "4e", 0.4701, 0.4791, 0.2374], ["B", "4e", 0.2159, -0.0033, 0.4398], ["O", "4e", 0.2614, 0.7387, 0.9695], ["O", "4e", 0.3497, 0.2163, 0.4554], ["F", "4e", 0.4935, 0.6094, 0.3467]], "relaxed_in": "r²SCAN+rVV10", "starting_structure": "a measured one from the Crystallography Open Database"}, "ground_state": {"method": "r²SCAN+rVV10", "program": "dft", "energy_above_hull_meV_per_atom": 225, "band_gap_eV": 4.08, "magnetic_order": "none"}, "notes_on_the_results": {"notes": ["Spin–orbit coupling doesn't change the gap in r²SCAN on this structure, and so is taken not to change HSE06's.", "The remaining notes are on the crystal's structure and ground state.", "Its volume ends 10% smaller than in the measured structure from which it began. The calculation leaves out thermal and zero-point expansion."]}, "run_times": {"this_property": ["HSE06 single point with band energies (64 atoms, 12 k-points, bands at 9 k-points): 55 s on 16 vCPUs (Intel Xeon).", "r²SCAN single point, 2 runs (64 atoms): 7 s (18 k-points) and 19 s (72 k-points) on 16 vCPUs (Intel Xeon).", "r²SCAN single point with band energies, 3 runs (64 atoms, 18 k-points): from 11 s (bands at 40 k-points) to 22 s (bands at 63 k-points) on 16 vCPUs, summing to 53 s.", "r²SCAN+SOC single point with band energies (64 atoms, 18 k-points, with a search for the band edges over many further k-points): 26 s on 16 vCPUs (AMD EPYC).", "Together these used 43 vCPU-minutes.", "Of these, the runs added for a study of the band edges with spin–orbit coupling (methods run: r²SCAN, r²SCAN+SOC) used 28 vCPU-minutes.", "A calculation may also rest on runs that weren't added for it."]}}